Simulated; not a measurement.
{"formula": "Ag2HgSnSe3S", "space_group": "Cm", "property": "effective masses", "method": {"name": "r²SCAN+rVV10 without spin–orbit coupling or phonons, as the bare bands' conductivity masses, averaged over each edge's carriers at 300 K", "program": "The DFT code and BoltzTraP2 26.3.1"}, "notes": ["A carrier's mass is the harmonic mean over directions.", "The distance to the next band is the least at one k-point, among the states within 0.1 eV of the edge.", "A density-of-states mass gives the effective density of states at 300 K, and can lie under the conductivity mass where a band isn't parabolic.", "Spin–orbit coupling on its heavy atoms can change the masses markedly.", "The remaining notes are on the crystal's structure and ground state.", "The ground state's two gaps alone don't show whether spin–orbit coupling has inverted the bands.", "r²SCAN+rVV10 puts Cu's and Ag's filled d levels too high, so such a compound's gap is typically 0.6 to 1.1 eV too narrow, and can close."], "caution": "Some of these results are doubtful; see the notes after them.", "values": {"electron_mass_mₑ": 0.079, "electron_masses_by_direction_mₑ": {"along b": 0.063, "at 9° from the normal to the bc plane": 0.072, "at 9° from c": 0.12}, "electron_density_of_states_mass_mₑ": 0.071, "effective_density_of_conduction_states_at_300_K_per_cm3": 4.7e+17, "conduction_bottom_at": "Γ", "distance_to_the_next_conduction_band_eV": 2.31, "hole_mass_mₑ": 0.76, "hole_masses_by_direction_mₑ": {"along b": 0.63, "at 13° from the normal to the ab plane": 0.71, "at 13° from a": 1.1}, "hole_density_of_states_mass_mₑ": 1.2, "effective_density_of_valence_states_at_300_K_per_cm3": 3.3e+19, "valence_top_at": "Γ", "distance_to_the_next_valence_band_eV": 0.0}, "structure": {"cell": {"a": 8.327, "b": 8.425, "c": 7.347, "beta": 124.24}, "sites": [["Ag", "4b", 0, 0.2289, 0], ["Hg", "2a", 0.5323, 0, 0.483], ["Sn", "2a", 1.0214, 0, 0.4844], ["Se", "2a", 0.6492, 0, 0.2161], ["Se", "4b", 0.1242, 0.242, 0.7357], ["S", "2a", 0.1463, 0, 0.2558]], "relaxed_in": "r²SCAN+rVV10", "starting_structure": "a calculated one from the Open Quantum Materials Database"}, "ground_state": {"method": "r²SCAN+rVV10", "program": "dft", "energy_above_hull_meV_per_atom": 24, "magnetic_order": "none"}, "notes_on_the_results": {"notes": ["The gap of these bands, 0.12 eV, is well under HSE06's with spin–orbit coupling, 0.54, so a light band's mass is probably too light."], "on_the_method": {"known_error": "These bands' gap is far from HSE06's, which our tests don't cover, and a light band's mass can then be off by a factor of two or more."}}, "run_times": {"this_property": ["r²SCAN+rVV10 single point with band energies, 5 runs (8 atoms, 120 k-points): from 18 s (bands at 72 k-points) to 36 s (bands at 285 k-points) on 16 vCPUs, summing to 2.3 min.", "r²SCAN+rVV10 single point with band energies (8 atoms, 120 k-points, bands at 18 k-points): 26 s on 4 vCPUs (Intel Xeon).", "BoltzTraP2, band interpolation and Boltzmann transport (8 atoms, 4 bands, 611 irreducible k-points): 25 s on 4 vCPUs (Intel Xeon).", "Together these used 41 vCPU-minutes."]}}